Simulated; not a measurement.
{"formula": "Ca3AgBi3", "space_group": "C2/m", "property": "electric field gradients and quadrupole couplings", "method": {"name": "r²SCAN+rVV10", "program": "dft", "known_error": "In our tests on 74 crystals, 83 quadrupole couplings of various elements lay typically 10% from the measured ones, and within 25% four times in five, though small ones can be far off."}, "notes": ["The gradients are for atoms at rest. Vzz is the tensor's principal value of largest size. A coupling is the size of eQVzz/h, for the isotope's tabulated quadrupole moment Q (Stone, IAEA, INDC(NDS)-0833, 2021, and for Bi arXiv:2503.19488). A site's number counts its element's sites in the structure's order. The gradients are calculated with harder PAW data than usual, which can change the gradients at elements other than Bi by about a tenth.", "Spin–orbit coupling is left out, which can move the gradients at and beside Bi. In our tests it moved some heavy elements' by next to nothing, and Bi's in Bi₂Se₃ by over half."], "caution": "Some of these results are doubtful; see the notes after them.", "structure": {"cell": {"a": 12.178, "b": 4.628, "c": 15.065, "beta": 102.61}, "sites": [["Ca", "4i", 0.0501, 0, 0.3969], ["Ca", "4i", 0.0772, 0, 0.9139], ["Ca", "4i", 0.2346, 0, 0.2203], ["Ag", "4i", 0.2798, 0, 0.6157], ["Bi", "4i", 0.3468, 0, 0.9261], ["Bi", "4i", 0.3565, 0, 0.4314], ["Bi", "4i", 0.4818, 0, 0.7625]], "relaxed_in": "r²SCAN+rVV10", "starting_structure": "a calculated one from the Alexandria database"}, "values": {"sites": {"Ca1": {"Vzz_1e21_V_per_m2": -1.12, "asymmetry": 0.93, "isotope": "43Ca", "quadrupole_coupling_size_MHz": 1.1, "highest_NQR_line_MHz": 0.215}, "Ca2": {"Vzz_1e21_V_per_m2": 0.82, "asymmetry": 0.59, "isotope": "43Ca", "quadrupole_coupling_size_MHz": 0.811, "highest_NQR_line_MHz": 0.167}, "Ca3": {"Vzz_1e21_V_per_m2": -1.8, "asymmetry": 0.82, "isotope": "43Ca", "quadrupole_coupling_size_MHz": 1.78, "highest_NQR_line_MHz": 0.353}, "Ag": {"Vzz_1e21_V_per_m2": 7.64, "asymmetry": 0.53}, "Bi1": {"Vzz_1e21_V_per_m2": 80.6, "asymmetry": 0.02, "Vzz_axis": "towards a neighbouring Bi", "isotope": "209Bi", "quadrupole_coupling_size_MHz": 822, "highest_NQR_line_MHz": 137}, "Bi2": {"Vzz_1e21_V_per_m2": 20.8, "asymmetry": 0.52, "Vzz_axis": "at 71° to its shortest bond (to Ag)", "isotope": "209Bi", "quadrupole_coupling_size_MHz": 213, "highest_NQR_line_MHz": 34.7}, "Bi3": {"Vzz_1e21_V_per_m2": 82.6, "asymmetry": 0.51, "Vzz_axis": "towards a neighbouring Bi", "isotope": "209Bi", "quadrupole_coupling_size_MHz": 843, "highest_NQR_line_MHz": 137}}}, "ground_state": {"method": "r²SCAN+rVV10", "program": "dft", "energy_above_hull_meV_per_atom": 71, "magnetic_order": "none"}, "notes_on_the_results": {"notes": ["By Löwdin's projections, Bi1's p orbital along the axis of Vzz holds 1.05 electrons, and the two across it 1.44 each on average; Bi2's p orbital along the axis of Vzz holds 1.28 electrons, and the two across it 1.37 each on average; Bi3's p orbital along the axis of Vzz holds 1.02 electrons, and the two across it 1.43 each on average. These counts move charge from anions to cations, so they compare only between sites with like neighbours, and to about 0.03 electron. In our tests such counts followed large changes of a gradient, but not always those of about 10%.", "At Ca1, Ca2, Ca3 and Ag, a coarser mesh of k-points may change the gradient by up to a quarter, or by 0.04 × 10²¹ V/m² where it is small.", "Where the asymmetry is near 1, Vzz's sign and axis say little.", "The remaining notes are on the crystal's structure and ground state.", "Spin–orbit coupling takes the ground state's density of states at the Fermi level from 0.09 to 0.14 per eV per atom."]}, "run_times": {"this_property": ["r²SCAN+rVV10 single point with electric field gradients, 2 runs (14 atoms, 800 eV cutoff): 1.8 min (288 k-points) and 2.1 min (480 k-points) on 16 vCPUs (Intel Xeon).", "r²SCAN+rVV10 single point (14 atoms, 288 k-points): 35 s on 16 vCPUs (Intel Xeon).", "Together these used 71 vCPU-minutes."]}}